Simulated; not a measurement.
{"formula": "KAg2Br4", "space_group": "C2/c", "property": "band gap", "method": {"name": "HSE06, without phonons or spin–orbit coupling", "program": "dft", "known_error": "We have no test on such magnets, and in our tests on 44 magnetic insulators of 3d metals HSE06 missed the measured gap by 0.7 eV on average."}, "notes": ["Whether the gap is direct is judged in the zone of the magnetic cell, which is twice as large as the crystal's primitive cell and folds its bands.", "The remaining notes are on the crystal's structure and ground state.", "Without a U, r²SCAN+rVV10 can turn an insulating oxide or halide with moments into a metal.", "r²SCAN+rVV10 can give a metal moments that are too large, or that the real one lacks, and can choose the wrong order."], "caution": "The crystal's structure or ground state is in some doubt; see the notes after the results.", "values": {"band_gap_eV": 0.57, "gap_type": "indirect", "least_direct_gap_eV": 0.63, "sizes_of_the_largest_moments_within_atomic_spheres_μB": {"Ag": 0.29, "Br": 0.13}}, "structure": {"cell": {"a": 10.164, "b": 10.729, "c": 8.28, "beta": 114.18}, "sites": [["K", "4e", 0, 0.4779, 0.25], ["Ag", "4a", 0, 0, 0], ["Ag", "4c", 0.25, 0.25, 0], ["Br", "8f", 0.0124, 0.2548, 0.5199], ["Br", "8f", 0.2184, 0.0158, 0.8844]], "relaxed_in": "r²SCAN+rVV10", "starting_structure": "a calculated one from the Alexandria database"}, "ground_state": {"method": "r²SCAN+rVV10", "program": "dft", "energy_above_hull_meV_per_atom": 68, "band_gap_eV": 0.0, "magnetic_order": "antiferromagnetic", "kind_of_order_is_decided_in_this_method": false}, "notes_on_the_results": {"notes": ["The structure was relaxed as a metal's, since r²SCAN+rVV10 leaves it no gap.", "The remaining notes are on the crystal's structure and ground state.", "The magnetic order is undecided, since the lowest states are too close to rank with confidence."]}, "run_times": {"this_property": ["HSE06 single point with band energies, 2 runs (28 atoms, 12 k-points, spin-polarised): 76 s (bands at 5 k-points) and 1.9 min (bands at 8 k-points) on 32 vCPUs.", "PBEsol+U single point (28 atoms, 4 k-points, spin-polarised): 29 s on 4 vCPUs (Intel Xeon).", "HSE06 single point (28 atoms, 12 k-points, spin-polarised): 48 s on 32 vCPUs (AMD EPYC).", "Together these used 2.1 vCPU-hours."]}}